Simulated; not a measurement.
{"material": "amorphous SiO₂/largely crystalline HfO₂ with an oxide layer of La, at 3.6×10¹⁴ cations/cm²", "family": "thinner and thicker dipole layers between amorphous silica and largely crystalline hafnia", "design": {"dopant": "La", "codopant": null, "share": 50, "cations": 4}, "added_cations_1e14_per_cm2": {"La": 3.63}, "method": "Learned potentials made this structure. NEP89 quenched the two films, and PET-MAD relaxed them, and then, with every mass set to 25 u, melted the middle of the stack at 5000 K, held it at 3200 K for 4.5 ps, cooled it to 1400 K in 9 ps and then to 100 K, and relaxed it. r²SCAN at 500 eV (PAW, Γ point, dipole correction) then relaxed it for up to 12 steps, towards 0.12 eV/Å. Atoms tagged 0 stayed where the potentials put them, and those tagged 2 moved as one body. The undoped stacks' and crystalline oxides' values were calculated beforehand in the DFT code, with the same PAW files. A threshold shift is the vacuum step of a blank, which is the same stack with a layer of HfO₂, less this stack's. The blank's layer has as many cations as this one. What HSE06 adds to the blank is taken from a blank with eight. No cell was tested for whether bonds still join the silica to the hafnia.", "check_against_measurements": "At this dose the method failed its check. With La, Al and Y, mean shifts from the blank were 0.165 V off, where predicting no shift gives 0.166, though the three came out in the measured order. From the stack with no layer, which wasn't the check's zero, they were 0.05 V off. The measured values were interpolated or scaled from other doses, and the other elements and quantities are unchecked at this one. Measured with La alone, in other stacks: −55 mV for each 10¹⁴/cm² (Suarez-Segovia et al., IEEE Electron Device Letters), and −0.35 V from a cap of unknown dose (Sato et al., VLSI Symposium 2008).", "limits": "There is no silicon channel, gate metal or fixed charge, and the layer was put at the interface by hand. The potentials have no explicit long-range electrostatics. PET-MAD's energies favour large dipoles more than r²SCAN's do, so it probably exaggerates differences between layers. The slab's free faces can set its gap. The melt's height is fixed by an assumed volume for each oxide, which the added thickness mostly repeats.", "note": "This is one small glass. Its step scatters from glass to glass by 0.6 to 1.2 V, depending on the layer, so only the mean of many is a prediction. A state's shares are as the DFT code divides it among the atoms, and another division would give other shares.", "zero_of_the_shifts": "The blank only adds HfO₂ to HfO₂, which should shift nothing, yet its vacuum step lies 0.21 ± 0.05 V from that of the stack with no layer, for an unknown cause. So the zero of these shifts is unsure by about that much, and those from the blank were mostly more negative than the measured ones.", "threshold_shift_of_all_cells_V": {"mean": -0.358, "standard_error": 0.069, "cells": 128, "mean_from_the_stack_with_no_layer": -0.145}, "r2SCAN": {"vacuum_step_hafnia_less_silica_eV": -0.654, "slab_gap_eV": 4.034, "highest_filled_state_shares": {"O": 0.95, "Si": 0.0, "Hf": 0.04, "La": 0.0}, "lowest_empty_state_shares": {"O": 0.45, "Si": 0.01, "Hf": 0.42, "La": 0.12}, "threshold_shift_V": -1.184, "largest_force_left_eV_per_angstrom": 0.115, "dopants": {"La": {"effective_coordination_number": 5.8, "oxygen_bond_angstrom": 2.457, "share_of_its_oxygens_on_Si": 0.26, "share_of_its_oxygens_on_Hf": 0.78}}, "Si_O_Si_bridges": 45, "oxygens_on_one_Si": 6, "O_O_bonds": 0}, "structure_from_the_learned_potentials": {"cell_angstrom": [10.5, 10.5, 28.0], "elements": "O Si Si O O Si Si O O Si O O O O O O Si Si O O O O O Si O O O O O Si O O Si Si Si O O O O O Si O Si O O Si O Si O O O O O O Si Si Si O Si O Si O O O O O Si Si Si O O O O O O O Hf O O Hf Hf O Hf O Hf O O Hf O O O Hf O O Hf O Hf O O Hf O O O O Hf O O O Hf Hf O O O Hf O Hf O Hf O O O Hf O Hf O Hf O O O Hf O O Hf O O Hf O Hf O O O Hf O O La O O La O La La O O O", "tags": "0111011010010010000011001111000001011000110100110100011000110100110110001221211212112121121222211112112222122112222121112112211212111221221121221111111111", "positions_angstrom": [[3.617, 1.126, 7.448], [0.762, 0.552, 11.29], [7.46, 0.612, 13.306], [8.98, 3.563, 11.227], [2.63, 7.328, 5.622], [6.738, 5.986, 11.878], [2.332, 2.763, 11.533], [6.095, 4.151, 5.859], [10.214, 4.506, 13.417], [1.507, 3.139, 6.244], [9.418, 0.23, 6.075], [1.87, 7.974, 10.115], [2.141, 4.634, 6.005], [0.182, 6.115, 6.067], [6.439, 2.902, 10.147], [10.441, 2.784, 5.912], [6.279, 2.517, 6.049], [1.749, 6.162, 6.398], [7.219, 9.412, 6.927], [8.988, 1.961, 7.998], [2.13, 10.288, 11.03], [1.241, 1.705, 12.334], [2.459, 2.173, 5.348], [8.832, 9.543, 7.028], [6.574, 4.387, 12.244], [4.22, 8.825, 10.814], [8.85, 8.259, 10.56], [2.367, 8.319, 12.756], [9.32, 8.074, 6.632], [2.61, 7.685, 8.717], [4.846, 8.746, 6.388], [6.202, 2.205, 7.648], [6.778, 5.261, 6.849], [8.667, 9.704, 11.237], [9.443, 6.507, 7.003], [0.197, 1.227, 9.923], [10.218, 1.114, 16.51], [1.699, 2.822, 7.839], [9.465, 6.393, 8.635], [7.808, 2.2, 5.597], [10.298, 4.464, 11.803], [5.44, 6.64, 11.187], [3.26, 8.761, 6.165], [10.21, 5.984, 11.178], [5.09, 1.649, 5.332], [9.194, 1.832, 6.374], [2.791, 2.086, 10.09], [2.657, 8.807, 11.275], [9.324, 9.931, 8.527], [7.755, 5.982, 10.631], [3.969, 6.852, 9.031], [2.619, 8.9, 7.643], [6.53, 4.688, 8.349], [10.122, 10.075, 11.885], [7.398, 3.206, 11.42], [3.077, 2.262, 8.475], [6.088, 8.315, 7.294], [6.265, 6.781, 6.804], [9.139, 6.692, 10.199], [3.503, 2.991, 12.575], [3.602, 1.123, 5.817], [7.222, 2.014, 12.514], [8.343, 5.433, 6.504], [1.749, 6.509, 8.005], [6.89, 9.6, 19.117], [7.531, 5.823, 16.241], [5.746, 3.326, 8.726], [9.309, 0.906, 9.17], [4.996, 7.646, 10.015], [5.972, 8.356, 8.927], [3.092, 10.142, 5.315], [4.138, 3.494, 8.575], [9.999, 6.608, 17.556], [0.207, 7.874, 20.662], [0.255, 9.626, 22.617], [9.837, 9.344, 17.791], [1.621, 9.624, 21.142], [8.788, 0.654, 14.204], [9.006, 4.024, 17.817], [6.87, 2.617, 21.16], [0.815, 7.887, 18.378], [5.459, 0.872, 20.672], [9.243, 9.983, 15.767], [4.895, 0.34, 17.013], [9.462, 4.368, 22.252], [5.809, 7.861, 17.05], [8.314, 9.622, 22.682], [3.048, 5.107, 16.052], [2.102, 8.214, 16.893], [7.981, 4.367, 20.873], [6.269, 3.192, 16.341], [6.87, 6.118, 21.16], [3.057, 9.622, 22.676], [8.316, 6.121, 22.682], [1.621, 2.623, 21.139], [6.646, 6.078, 18.96], [7.08, 4.278, 17.702], [7.659, 8.587, 15.417], [6.095, 0.571, 14.195], [6.873, 9.619, 21.156], [1.542, 9.767, 18.998], [4.791, 8.326, 14.774], [5.5, 2.617, 22.632], [5.454, 4.367, 20.674], [1.62, 6.124, 21.142], [2.736, 7.874, 20.858], [1.505, 6.115, 19.059], [7.984, 7.869, 20.868], [9.46, 7.87, 22.252], [0.287, 4.528, 18.431], [4.011, 8.953, 18.722], [5.456, 7.863, 20.673], [8.315, 2.617, 22.685], [9.462, 0.871, 22.251], [5.501, 6.116, 22.632], [3.052, 9.996, 17.368], [0.204, 4.373, 20.66], [5.925, 9.706, 15.644], [1.102, 4.425, 16.579], [2.668, 10.256, 15.281], [0.257, 2.623, 22.617], [2.095, 8.391, 14.705], [2.111, 1.217, 17.419], [4.203, 4.371, 22.254], [5.499, 9.62, 22.623], [4.815, 7.204, 18.654], [1.94, 6.374, 14.944], [2.738, 0.872, 20.856], [7.105, 6.651, 13.291], [4.203, 7.87, 22.254], [3.915, 5.735, 17.702], [7.526, 9.766, 12.38], [0.417, 0.892, 18.396], [2.734, 4.376, 20.858], [0.256, 6.121, 22.618], [6.163, 6.783, 15.071], [0.209, 0.877, 20.66], [4.204, 0.87, 22.252], [7.496, 0.212, 16.82], [6.859, 2.616, 18.991], [7.987, 0.87, 20.865], [6.354, 0.81, 18.338], [3.058, 2.623, 22.669], [3.058, 6.124, 22.673], [1.532, 1.897, 15.124], [0.94, 2.722, 19.022], [8.242, 0.54, 10.351], [5.258, 3.085, 14.234], [3.282, 3.209, 15.482], [10.054, 5.915, 15.196], [7.974, 7.807, 17.985], [1.246, 3.954, 11.241], [0.102, 8.63, 14.958], [4.789, 5.384, 14.917]]}, "structure_after_r2SCAN": {"cell_angstrom": [10.5, 10.5, 28.0], "elements": "O Si Si O O Si Si O O Si O O O O O O Si Si O O O O O Si O O O O O Si O O Si Si Si O O O O O Si O Si O O Si O Si O O O O O O Si Si Si O Si O Si O O O O O Si Si Si O O O O O O O Hf O O Hf Hf O Hf O Hf O O Hf O O O Hf O O Hf O Hf O O Hf O O O O Hf O O O Hf Hf O O O Hf O Hf O Hf O O O Hf O Hf O Hf O O O Hf O O Hf O O Hf O Hf O O O Hf O O La O O La O La La O O O", "tags": "0111011010010010000011001111000001011000110100110100011000110100110110001221211212112121121222211112112222122112222121112112211212111221221121221111111111", "positions_angstrom": [[3.617, 1.126, 7.448], [0.758, 0.592, 11.321], [7.329, 0.64, 13.241], [8.927, 3.574, 11.106], [2.63, 7.328, 5.622], [6.731, 6.021, 11.859], [2.289, 2.839, 11.425], [6.095, 4.151, 5.859], [10.126, 4.362, 13.34], [1.507, 3.139, 6.244], [9.418, 0.23, 6.075], [1.82, 8.009, 10.072], [2.141, 4.634, 6.005], [0.182, 6.115, 6.067], [6.401, 2.868, 10.129], [10.441, 2.784, 5.912], [6.279, 2.517, 6.049], [1.749, 6.162, 6.398], [7.219, 9.412, 6.927], [8.988, 1.961, 7.998], [2.11, 10.29, 11.134], [1.254, 1.792, 12.311], [2.459, 2.173, 5.348], [8.832, 9.543, 7.028], [6.565, 4.419, 12.175], [4.158, 8.824, 10.804], [8.927, 8.306, 10.585], [2.216, 8.208, 12.7], [9.32, 8.074, 6.632], [2.61, 7.685, 8.717], [4.846, 8.746, 6.388], [6.202, 2.205, 7.648], [6.778, 5.261, 6.849], [8.671, 9.743, 11.261], [9.443, 6.507, 7.003], [0.207, 1.206, 9.92], [9.864, 1.14, 16.478], [1.699, 2.822, 7.839], [9.465, 6.393, 8.635], [7.808, 2.2, 5.597], [10.237, 4.435, 11.734], [5.419, 6.688, 11.216], [3.26, 8.761, 6.165], [10.156, 5.992, 11.21], [5.09, 1.649, 5.332], [9.194, 1.832, 6.374], [2.757, 2.039, 10.056], [2.596, 8.783, 11.278], [9.324, 9.931, 8.527], [7.723, 6.083, 10.595], [3.969, 6.852, 9.031], [2.619, 8.9, 7.643], [6.53, 4.688, 8.349], [10.093, 10.169, 11.96], [7.364, 3.221, 11.372], [3.077, 2.262, 8.475], [6.088, 8.315, 7.294], [6.265, 6.781, 6.804], [9.142, 6.735, 10.196], [3.513, 3.218, 12.33], [3.602, 1.123, 5.817], [7.174, 2.048, 12.462], [8.343, 5.433, 6.504], [1.749, 6.509, 8.005], [6.526, 9.514, 18.972], [7.252, 5.828, 16.167], [5.746, 3.326, 8.726], [9.316, 0.906, 9.169], [4.977, 7.667, 10.02], [5.972, 8.356, 8.927], [3.092, 10.142, 5.315], [4.138, 3.494, 8.575], [9.722, 6.547, 17.377], [-0.156, 7.801, 20.513], [-0.107, 9.552, 22.468], [9.533, 9.288, 17.665], [1.259, 9.55, 20.993], [8.623, 0.703, 14.177], [8.701, 3.98, 17.704], [6.507, 2.544, 21.011], [0.527, 7.819, 18.224], [5.096, 0.798, 20.523], [8.925, 9.971, 15.736], [4.552, 0.321, 16.825], [9.099, 4.294, 22.103], [5.498, 7.818, 16.888], [7.951, 9.548, 22.533], [2.734, 5.095, 15.819], [1.788, 8.164, 16.721], [7.619, 4.293, 20.724], [5.972, 3.251, 16.189], [6.507, 6.044, 21.011], [2.694, 9.548, 22.527], [7.953, 6.048, 22.533], [1.258, 2.549, 20.99], [6.284, 6.01, 18.817], [6.776, 4.232, 17.611], [7.389, 8.61, 15.346], [5.924, 0.6, 14.054], [6.511, 9.546, 21.007], [1.232, 9.694, 18.848], [4.651, 8.36, 14.557], [5.137, 2.544, 22.484], [5.092, 4.293, 20.525], [1.257, 6.05, 20.993], [2.373, 7.801, 20.709], [1.184, 6.047, 18.913], [7.622, 7.796, 20.72], [9.097, 7.796, 22.103], [0.003, 4.46, 18.262], [3.69, 8.932, 18.541], [5.093, 7.789, 20.524], [7.952, 2.543, 22.536], [9.1, 0.797, 22.102], [5.138, 6.042, 22.484], [2.714, 9.971, 17.175], [-0.158, 4.299, 20.511], [5.667, 9.736, 15.494], [0.803, 4.305, 16.404], [2.218, 10.221, 15.128], [-0.105, 2.55, 22.468], [1.63, 8.363, 14.577], [1.793, 1.185, 17.299], [3.84, 4.298, 22.105], [5.137, 9.546, 22.474], [4.479, 7.178, 18.477], [1.551, 6.343, 14.805], [2.376, 0.798, 20.707], [7.113, 6.614, 13.305], [3.841, 7.797, 22.105], [3.543, 5.755, 17.489], [7.46, 9.785, 12.331], [0.11, 0.84, 18.299], [2.372, 4.302, 20.709], [-0.107, 6.048, 22.469], [5.906, 6.798, 14.961], [-0.153, 0.804, 20.511], [3.842, 0.796, 22.104], [7.174, 0.214, 16.75], [6.492, 2.547, 18.842], [7.624, 0.796, 20.716], [5.954, 0.735, 18.24], [2.695, 2.549, 22.52], [2.695, 6.051, 22.524], [1.112, 1.989, 15.052], [0.648, 2.671, 18.896], [8.248, 0.559, 10.346], [5.048, 3.123, 14.071], [2.982, 3.211, 15.213], [9.635, 5.889, 15.043], [7.67, 7.735, 17.894], [1.155, 3.962, 11.091], [-0.328, 8.539, 14.81], [4.508, 5.43, 14.749]]}, "run_times": ["melt and quench of 2 cells with the learned potential PET-MAD, 64 runs (154 atoms): 1,943 to 4,357 s each on 4 vCPUs (AMD EPYC, Intel Xeon).", "r²SCAN relaxation, 128 runs (154 atoms): 103 to 865 s each on 16 vCPUs (AMD EPYC, Intel Xeon).", "HSE06 single point, 4 runs (154 atoms): 361 to 417 s each on 16 vCPUs (AMD EPYC)."]}